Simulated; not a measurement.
{"formula": "LiCa2InCl6", "space_group": "R3", "property": "refractive index and optical absorption", "method": {"name": "r²SCAN+rVV10 by independent particles, moved to HSE06's gap, without excitons, local fields, phonons or spin–orbit coupling", "program": "dft", "known_error": "In our tests on 54 crystals with direct gaps over 1.2 eV, it missed the refractive index measured below the gap by 3% on average, while Abbe numbers were about a quarter too high, and absorption near the edge was often only half the measured."}, "notes": ["The onsets rest on HSE06's gap, which is too narrow in such halides, and leave out excitons, which lower a real edge and so take back part of that error. In our tests on five, that gap lay from 1.5 eV under the measured edge of absorption to 0.3 above it.", "Coordinates of k are in the reciprocal axes of the conventional cell.", "The remaining notes are on the crystal's structure and ground state.", "The gap of a halide in r²SCAN+rVV10 is typically 25 to 35% too narrow, by our tests."], "structure": {"cell": {"a": 7.021, "c": 18.617}, "sites": [["Li", "3a", 0, 0, 0], ["Ca", "3a", 0, 0, 0.1952], ["Ca", "3a", 0, 0, 0.6792], ["In", "3a", 0, 0, 0.4655], ["Cl", "9b", 0.0037, 0.3392, 0.2662], ["Cl", "9b", 0.0908, 0.7375, 0.7605]], "relaxed_in": "r²SCAN+rVV10", "starting_structure": "a calculated one from the Alexandria database"}, "values": {"refractive_index_at_long_wavelengths": 1.8, "electronic_permittivity": 3.23, "refractive_index_at_589_nm": 1.84, "refractive_index_at_589_nm_by_polarisation": {"across c": 1.85, "along c": 1.83}, "birefringence_at_long_wavelengths": 0.016, "birefringence_at_589_nm": 0.013, "abbe_number": 25, "onset_of_direct_absorption_at_1_per_μm_eV": 4.32, "onset_above_band_gap_eV": 0.04, "onset_of_direct_absorption_at_10_per_μm_eV": 4.59, "direct_absorption_at_589_nm_per_μm": 0, "efficiency_of_an_ideal_solar_cell_0.5_μm_thick_by_direct_absorption_percent": 0.0}, "ground_state": {"method": "r²SCAN+rVV10", "program": "dft", "energy_above_hull_meV_per_atom": 57, "magnetic_order": "none"}, "notes_on_the_results": {"notes": ["Every transition is moved up by 0.63 eV, which makes the least direct gap 4.32 eV, as in HSE06. The band gap in HSE06 is 4.28 eV, and without phonons nothing is absorbed between the two.", "The transition across r²SCAN+rVV10's least direct gap, at the zone-boundary point k = (0, 0, 1.5), is allowed: its Kane energy 2|p|²/m is 1.24 eV, as a mean over polarisations (0.00 across c and 3.7 along c).", "Some polarisation reaches 1 per μm at 4.32 eV, and at 4.60 eV all of them do, a spread of 0.29 eV. By axis, it is first reached at 4.60 eV across c and 4.32 eV along c.", "Up to 11 eV, the mean ε₂, smoothed by 0.1 eV, has peaks of 2.0 at 4.8 eV, 2.6 at 5.3 eV and 4.3 at 8.2 eV."]}, "run_times": {"this_property": ["HSE06 single point with band energies (10 atoms, 25 k-points, bands at 4 k-points): 20 s on 16 vCPUs (AMD EPYC).", "r²SCAN+rVV10 single point with independent-particle optics (10 atoms, 4×4×4 k-mesh, 97 bands, k·p interpolation between the k-points): 53 s on 4 vCPUs (Intel Xeon).", "r²SCAN+rVV10 single point with independent-particle optics (10 atoms, 4×4×4 k-mesh, 1 k-point for the optics, 34 empty bands): 54 s on 4 vCPUs (Intel Xeon).", "Together these used 12 vCPU-minutes."]}}